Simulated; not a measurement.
{"formula": "TlYMgCl6", "space_group": "P-31c", "property": "Bader charges", "method": {"name": "r²SCAN+rVV10, with Bader's analysis of the density", "program": "our DFT code", "known_error": "In our tests on over 100 crystals, our DFT code's and VASP's mean charges of an element differed by 0.01 e in the median, and by about 0.3 e at most, in perchlorates, where our DFT code's match a calculation with all the electrons."}, "notes": ["A Bader charge is not an oxidation state: in a salt it's usually smaller, and in an alloy it also counts how the atoms share the space.", "Our own script averages the atoms' charges, and gives any maximum of the density on a bond between two like atoms of a non-metal or metalloid to those atoms.", "The values leave out spin–orbit coupling.", "The remaining notes are on the crystal's structure and ground state.", "The gap of a halide in r²SCAN+rVV10 is typically 25 to 35% too narrow, by our tests.", "With spin–orbit coupling a gap in r²SCAN+rVV10 is usually too narrow, so it needn't be nearer the real one than the gap without."], "values": {"mean_charges_e": {"Tl": 0.8, "Y": 2.18, "Mg": 1.74, "Cl": -0.79}, "mean_basin_volumes_Å3": {"Tl": 32.7, "Y": 13.9, "Mg": 5.5, "Cl": 34.0}}, "structure": {"cell": {"a": 6.721, "c": 13.456}, "sites": [["Tl", "2b", 0, 0, 0], ["Y", "2c", "1/3", "2/3", 0.25], ["Mg", "2d", "2/3", "1/3", 0.25], ["Cl", "12i", 0.0146, 0.3828, 0.6408]], "relaxed_in": "r²SCAN+rVV10", "starting_structure": "a calculated one from the Alexandria database"}, "ground_state": {"method": "r²SCAN+rVV10", "program": "our DFT code", "energy_above_hull_meV_per_atom": 34, "magnetic_order": "none"}, "notes_on_the_results": {"notes": ["The basins leave out 3% of the cell, where the density is under 0.001 electrons per bohr³."]}, "run_times": {"this_property": ["Our DFT code, r²SCAN+rVV10 single point with Bader charges (18 atoms, 75 k-points): 19 s on 4 vCPUs (AMD EPYC)."]}}